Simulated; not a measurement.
{"series": "Ions by the loss of CO from M(EtCp)(CO)2, in the gas", "what_changes": "the central atom, M", "about": "These values are gathered from the members' own records, and the series may have further members that aren't given here. A pair of members is compared in the methods that have both. The methods disagree on it if two put it in opposite orders, each by more than any stated margin, and it's otherwise too close to tell if one is within that margin. Signs are counted likewise. A percentage is null where the mean size is within the margin. Agreement between methods doesn't show that they're right.", "quantities": [{"quantity": "the threshold at 0 K of dissociative ionisation, in eV", "methods_and_checks": ["A threshold is the least energy that an electron has to bring for the parts at rest, with no barrier or resonance calculated, and a negative one means that the step gives out energy. Single points in PySCF, in a triple-zeta basis with diffuse functions (quadruple zeta for CCSD(T)), on ωB97X-D3(BJ) structures, with a shared spin–orbit shift and, unless the value is vertical, zero-point energy. A member may never have been made. Each ion has the lowest form that any start reached. Other isomers weren't searched for, and may lie lower. The check that follows covers only the members that are marked as within it. On 16 measured thresholds of dissociative ionisation (of halomethanes, three hydrides and three carbonyls), ωB97M-V is off by a mean of 0.25 eV (2.1%), which passes the limit of 3% that was set beforehand, as do its trends."], "members": [{"member": "e⁻ + Mo(EtCp)(CO)2 → Mo(EtCp)(CO)⁺ + CO + 2 e⁻", "note": "ωB97M-V lies 0.32 eV outside the other functionals' range for this value, so the main value is unsure. In smaller compounds of transition metals where it did so, CCSD(T) usually lay towards the others. ", "ωB97M-V": 8.11, "PBE0-D3(BJ)": 8.43, "r²SCAN-D4": 8.63, "B2GP-PLYP-D3(BJ)": 8.5}, {"member": "e⁻ + Ru(EtCp)(CO)2 → Ru(EtCp)(CO)⁺ + CO + 2 e⁻", "note": "ωB97M-V lies 0.34 eV outside the other functionals' range for this value, so the main value is unsure. In smaller compounds of transition metals where it did so, CCSD(T) usually lay towards the others.", "ωB97M-V": 8.32, "PBE0-D3(BJ)": 8.72, "r²SCAN-D4": 8.95, "B2GP-PLYP-D3(BJ)": 8.66}, {"member": "e⁻ + Rh(EtCp)(CO)2 → Rh(EtCp)(CO)⁺ + CO + 2 e⁻", "note": "ωB97M-V lies 0.31 eV outside the other functionals' range for this value, so the main value is unsure. In smaller compounds of transition metals where it did so, CCSD(T) usually lay towards the others.", "ωB97M-V": 8.64, "PBE0-D3(BJ)": 8.96, "r²SCAN-D4": 9.15, "B2GP-PLYP-D3(BJ)": 9.18}, {"member": "e⁻ + Ir(EtCp)(CO)2 → Ir(EtCp)(CO)⁺ + CO + 2 e⁻", "note": "ωB97M-V lies 0.32 eV outside the other functionals' range for this value, so the main value is unsure. In smaller compounds of transition metals where it did so, CCSD(T) usually lay towards the others.", "ωB97M-V": 9.46, "PBE0-D3(BJ)": 9.78, "r²SCAN-D4": 9.92, "B2GP-PLYP-D3(BJ)": 9.87}], "agreement": {"margin": 0.05, "all methods": {"on_each_member's_sign": {"agree": 4, "disagree": 0}, "on_each_pair's_order": {"agree": 6, "disagree": 0}}, "PBE0-D3(BJ) against ωB97M-V": {"on_each_member's_sign": {"agree": 4, "disagree": 0}, "on_each_pair's_order": {"agree": 6, "disagree": 0}, "mean_difference": 0.34, "mean_absolute_difference_as_percent_of_the_mean_size": 3.9, "mean_absolute_difference_in_changes_between_members_as_percent_of_their_mean_size": 5.5}, "r²SCAN-D4 against ωB97M-V": {"on_each_member's_sign": {"agree": 4, "disagree": 0}, "on_each_pair's_order": {"agree": 6, "disagree": 0}, "mean_difference": 0.53, "mean_absolute_difference_as_percent_of_the_mean_size": 6.1, "mean_absolute_difference_in_changes_between_members_as_percent_of_their_mean_size": 11.9}, "B2GP-PLYP-D3(BJ) against ωB97M-V": {"on_each_member's_sign": {"agree": 4, "disagree": 0}, "on_each_pair's_order": {"agree": 6, "disagree": 0}, "mean_difference": 0.42, "mean_absolute_difference_as_percent_of_the_mean_size": 4.9, "mean_absolute_difference_in_changes_between_members_as_percent_of_their_mean_size": 14.2}}}, {"quantity": "the threshold at 0 K of dissociative attachment, with the electron on what remains, in eV", "methods_and_checks": ["A threshold is the least energy that an electron has to bring for the parts at rest, with no barrier or resonance calculated, and a negative one means that the step gives out energy. Single points in PySCF, in a triple-zeta basis with diffuse functions (quadruple zeta for CCSD(T)), on ωB97X-D3(BJ) structures, with a shared spin–orbit shift and, unless the value is vertical, zero-point energy. A member may never have been made. Each ion has the lowest form that any start reached. Other isomers weren't searched for, and may lie lower. Thresholds of attachment aren't checked against measurements."], "members": [{"member": "e⁻ + Mo(EtCp)(CO)2 → Mo(EtCp)(CO)⁻ + CO", "note": "The methods disagree on the spin of Mo(EtCp)(CO)⁻: the quintet is lower in ωB97M-V, by up to 0.08 eV. The relaxed Mo(EtCp)(CO)⁻ is taken as the triplet in every method. The methods disagree on the spin of Mo(EtCp)(CO)⁻: the singlet is lower in B2GP-PLYP-D3(BJ), by up to 0.06 eV. The relaxed Mo(EtCp)(CO)⁻ is taken as the triplet in every method. Its own record has more doubts.", "ωB97M-V": 1.28, "PBE0-D3(BJ)": 1.45, "r²SCAN-D4": 1.48, "B2GP-PLYP-D3(BJ)": 1.55}, {"member": "e⁻ + Ru(EtCp)(CO)2 → Ru(EtCp)(CO)⁻ + CO", "ωB97M-V": 1.05, "PBE0-D3(BJ)": 1.26, "r²SCAN-D4": 1.29, "B2GP-PLYP-D3(BJ)": 1.14}, {"member": "e⁻ + Rh(EtCp)(CO)2 → Rh(EtCp)(CO)⁻ + CO", "ωB97M-V": 0.71, "PBE0-D3(BJ)": 0.96, "r²SCAN-D4": 0.99, "B2GP-PLYP-D3(BJ)": 0.92}, {"member": "e⁻ + Ir(EtCp)(CO)2 → Ir(EtCp)(CO)⁻ + CO", "ωB97M-V": 1.29, "PBE0-D3(BJ)": 1.55, "r²SCAN-D4": 1.51, "B2GP-PLYP-D3(BJ)": 1.43}], "agreement": {"margin": 0.05, "all methods": {"on_each_member's_sign": {"agree": 4, "disagree": 0}, "on_each_pair's_order": {"agree": 5, "disagree": 1}}, "PBE0-D3(BJ) against ωB97M-V": {"on_each_member's_sign": {"agree": 4, "disagree": 0}, "on_each_pair's_order": {"agree": 5, "disagree": 0, "too_close_to_tell": 1}, "mean_difference": 0.222, "mean_absolute_difference_as_percent_of_the_mean_size": 20.6, "mean_absolute_difference_in_changes_between_members_as_percent_of_their_mean_size": 15.7}, "r²SCAN-D4 against ωB97M-V": {"on_each_member's_sign": {"agree": 4, "disagree": 0}, "on_each_pair's_order": {"agree": 5, "disagree": 0, "too_close_to_tell": 1}, "mean_difference": 0.235, "mean_absolute_difference_as_percent_of_the_mean_size": 21.7, "mean_absolute_difference_in_changes_between_members_as_percent_of_their_mean_size": 13.2}, "B2GP-PLYP-D3(BJ) against ωB97M-V": {"on_each_member's_sign": {"agree": 4, "disagree": 0}, "on_each_pair's_order": {"agree": 5, "disagree": 0, "too_close_to_tell": 1}, "mean_difference": 0.177, "mean_absolute_difference_as_percent_of_the_mean_size": 16.4, "mean_absolute_difference_in_changes_between_members_as_percent_of_their_mean_size": 31.0}}}]}